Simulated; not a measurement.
{"formula": "InCmSe2", "space_group": "R-3m", "property": "refractive index and optical absorption", "method": {"name": "r²SCAN+rVV10 by independent particles, moved to HSE06's gap, without excitons, local fields, phonons or spin–orbit coupling", "program": "dft", "known_error": "We have no test on magnets, and in our tests on 54 other crystals with direct gaps over 1.2 eV, it missed the refractive index measured below the gap by 3% on average."}, "notes": ["Spin–orbit coupling, which is left out, narrows the band gap by an estimated 0.05 eV, and may move the onsets by as much.", "The onsets share the error of HSE06's gap. We have no test on such magnets, and in our tests on four magnetic dioxides of actinides HSE06 missed the measured gap by 0.3 eV on average.", "The remaining notes are on the crystal's structure and ground state.", "Nearly all the compounds of Cm from which the hull is built are copies of like elements' compounds, so a missing competing phase is likelier than usual.", "r²SCAN+rVV10 can choose the wrong magnetic order, or give one to a crystal that really has none."], "caution": "Some of these results are doubtful; see the notes after them.", "structure": {"cell": {"a": 4.186, "c": 23.036}, "sites": [["In", "3a", 0, 0, 0], ["Cm", "3b", 0, 0, 0.5], ["Se", "6c", 0, 0, 0.2377]], "relaxed_in": "r²SCAN+rVV10", "starting_structure": "a guess, made by putting other elements into another crystal's structure, with its cell estimated from like compounds, by learned potentials and a fit to DFT's volumes"}, "values": {"refractive_index_at_long_wavelengths": 2.99, "electronic_permittivity": 8.95, "refractive_index_at_589_nm": 3.55, "refractive_index_at_589_nm_by_polarisation": {"across c": 3.5, "along c": 3.64}, "birefringence_at_long_wavelengths": 0.082, "birefringence_at_589_nm": 0.168, "abbe_number": null, "onset_of_direct_absorption_at_1_per_μm_eV": 2.02, "onset_above_band_gap_eV": 0.78, "onset_of_direct_absorption_at_10_per_μm_eV": 2.56, "direct_absorption_at_589_nm_per_μm": 1.8, "efficiency_of_an_ideal_solar_cell_0.5_μm_thick_by_direct_absorption_percent": 13.2}, "ground_state": {"method": "r²SCAN+rVV10", "program": "dft", "energy_above_hull_meV_per_atom": 69, "magnetic_order": "antiferromagnetic"}, "notes_on_the_results": {"notes": ["Every transition is moved up by 0.17 eV, which makes the least direct gap 1.24 eV, as in HSE06. That is also its band gap.", "The transition across r²SCAN+rVV10's least direct gap is forbidden or nearly so: its Kane energy 2|p|²/m is under 0.01 eV. The first transition at that point whose mean Kane energy is 1 eV or more lies 0.76 eV higher.", "Direct absorption that is under 1 per μm, but can still matter in a thick piece, begins at the least direct gap of 1.24 eV.", "Some polarisation reaches 1 per μm at 1.98 eV, and at 2.14 eV all of them do, a spread of 0.16 eV. By axis, it is first reached at 2.10 eV across c and 1.98 eV along c.", "Up to 8 eV, the mean ε₂, smoothed by 0.1 eV, has a peak of 17 at 4.5 eV.", "Light of 589 nm lies above the direct gap, so the index there is the real part of a complex one, which we haven't tested and which can change fast with the wavelength. The mean index rises by 0.4522 from 656 to 486 nm, for an Abbe number of 5.6, which doesn't count, since the crystal absorbs at or near those wavelengths.", "Sunlight (AM1.5G) offers 38.2 mA/cm² above the band gap of 1.24 eV, of which a film 500 nm thick on a mirror, with no reflection at its front, absorbs 15.7. With only the radiative loss of a perfect absorber with that gap, a film's efficiency would be 13.2%.", "In a magnet one shift for all transitions is crude, and those within an ion's own shell, which colour many such crystals, are missing. Its magnetic order, with its orbitals, has less symmetry than the given structure, and so adds to any difference between polarisations. Domains, or warmth, would average that part out. If p, d or f levels of Cm form a band edge, spin–orbit coupling mixes them, which can brighten a weak or forbidden transition, though not one that parity forbids, and can shrink the spread between polarisations. r²SCAN+rVV10 misplaces the f levels of Cm, so the transitions from or to them are unreliable.", "The order of its spins splits polarisations that the given structure makes alike, so the spread of the onsets is unsure, and the birefringence may owe something to that order.", "The remaining notes are on the crystal's structure and ground state.", "In rougher runs, whose k-points may differ, another magnetic order lies only 1.6 meV per Cm above the one that is given, and has a gap in r²SCAN+rVV10 that is about 0.5 eV wider.", "At its size, the gap in r²SCAN+rVV10 is typically 20 to 40% too narrow, by our tests, and can be under half the real one."]}, "run_times": {"this_property": ["HSE06 single point with band energies (8 atoms, 36 k-points, bands at 5 k-points, spin-polarised): 3.0 min on 16 vCPUs (Intel Xeon).", "PBEsol+U single point (8 atoms, 12 k-points, spin-polarised): 9 s on 4 vCPUs (Intel Xeon).", "HSE06 single point (8 atoms, 36 k-points, spin-polarised): 97 s on 16 vCPUs (Intel Xeon).", "r²SCAN+rVV10 single point with independent-particle optics, 2 runs (8 atoms, 196 k-points, spin-polarised): 74 s (1 k-point for the optics, 38 empty bands) and 3.2 min (66 empty bands, k·p interpolation between the k-points) on 16 vCPUs.", "Together these used 2.4 vCPU-hours."]}}